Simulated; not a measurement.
{"formula": "Ag2MgGeS4", "space_group": "Pmn2_1", "property": "surface energy and band edges", "of": {"face": "(0 1 0)", "termination": "Ag2S2, with GeS at 1.12 Å beneath it as cut"}, "method": {"name": "r²SCAN on a slab, with HSE06 for the band edges that are marked so", "program": "dft", "known_error": "In our tests on ten faces, ionisation energies were on average 0.4 eV off in HSE06 and 0.8 in r²SCAN, and up to 1.1 and 1.7 too low (MgO), and seven faces' affinities 0.3 and 0.4 eV off on average, and up to 0.9 and 1.2; the surface energy is untested."}, "notes": ["The cut breaks 7.9 Ag–S (2.56 Å) bonds per nm², for the two new faces together.", "The slab is bare and stoichiometric. A learned potential (PET-OMat) chose its cut and starting positions, from which r²SCAN relaxed it, with its middle held. A reconstruction may have been missed.", "The remaining notes are on the crystal's structure and ground state.", "r²SCAN puts Cu's and Ag's filled d levels too high, so such a compound's gap is typically 0.6 to 1.1 eV too narrow, and can close."], "values": {"surface_energy_J_per_m2": 0.23, "ionisation_energy_eV": 5.76, "electron_affinity_eV": 4.23, "ionisation_energy_hse06_eV": 6.2, "electron_affinity_hse06_eV": 3.99, "gap_at_face_eV": 1.53, "tensile_surface_stress_averaged_over_directions_N_per_m": 0.1, "outer_atoms_move_out_from_slab_middle_A": {"Ag": -0.51, "S": 0.12}}, "structure": {"cell": {"a": 7.688, "b": 7.071, "c": 6.581}, "sites": [["Ag", "4b", 0.2413, 0.174, 0], ["Mg", "2a", 0, 0.3541, 0.4787], ["Ge", "2a", 0, 0.6713, 0.9849], ["S", "2a", 0, 0.3826, 0.8527], ["S", "2a", 0, 0.6659, 0.3224], ["S", "4b", 0.2366, 0.8291, 0.8824]], "relaxed_in": "r²SCAN", "starting_structure": "a calculated one from the Alexandria database", "slab": {"atoms": 48, "thickness_A": 21.2, "surface_cell": {"a": 6.58, "b": 7.69, "gamma": 90.0}}}, "ground_state": {"method": "r²SCAN", "program": "dft", "energy_above_hull_meV_per_atom": 8, "magnetic_order": "none"}, "run_times": {"this_property": ["The learned potential PET-OMat, first guess at the structure, which DFT may not use (16 atoms): 7 s on 4 vCPUs (AMD EPYC).", "The learned potential PET-OMat, screening and relaxations of candidate slabs, 3 runs (at most 128 atoms): from 60 s (1 face) to 7.9 min (14 faces) on 16 vCPUs (AMD EPYC), summing to 11 min.", "r²SCAN relaxation in a fixed cell, 6 runs (cell with vacuum): from 17 s (32 atoms, 9 k-points, 5 steps) to 55 s (96 atoms, 3 k-points, 6 steps) on 16 vCPUs (AMD EPYC), summing to 3.0 min.", "r²SCAN single point, 7 runs: from 21 s (16 atoms, 48 k-points) to 56 s (32 atoms, 8 k-points, cell with vacuum) on 4 vCPUs (AMD EPYC), summing to 3.9 min.", "r²SCAN single point, 5 runs (cell with vacuum): from 17 s (64 atoms, 2 k-points) to 84 s (96 atoms, 8 k-points) on 16 vCPUs (AMD EPYC), summing to 3.1 min.", "r²SCAN single point with band energies, 3 runs (cell with vacuum): from 42 s (48 atoms, 8 k-points, bands at 14 k-points) to 3.8 min (96 atoms, 8 k-points, bands at 14 k-points) on 16 vCPUs (AMD EPYC), summing to 5.3 min.", "r²SCAN single point with band energies, 2 runs (16 atoms, bands at 1 k-point): 12 s (24 k-points) and 15 s (36 k-points) on 4 vCPUs (AMD EPYC).", "HSE06 single point (16 atoms, 36 k-points): 21 s on 16 vCPUs (AMD EPYC).", "HSE06 single point, 3 runs (cell with vacuum): from 42 s (32 atoms, 4 k-points) to 91 s (64 atoms, 2 k-points) on 16 vCPUs (AMD EPYC), summing to 3.0 min.", "Together these used 7.2 vCPU-hours.", "These runs were for 3 cuts of its faces together."]}}